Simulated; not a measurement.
{"title": "The residual resistivity of RuAl (CsCl type) with Zn on sites of Ru, 11.8 for each 100 of all its sites, which is 24% of its Ru sites", "composition, at.%": {"Ru": 38.2, "Al": 50.0, "Zn": 11.8}, "the perfect crystal": "RuAl (CsCl type), Pm-3m (221)", "series": ["The residual resistivity of RuAl (CsCl type) with Zn on sites of Ru", "The residual resistivity of RuAl (CsCl type) with defects, about 12 for each 100 of all the crystal's sites", "The residual resistivity of aluminides with Zn on sites of the other element, about 12 for each 100 of all the crystal's sites"], "method": "The Kubo–Greenwood formula, summed by our own script on the levels and velocities of plane-wave PAW DFT in VASP 6.6.1, in r²SCAN, PBEsol and LDA, all on structures that PBEsol relaxed at 400 eV on 2×2×2 k-points. Each method has one self-consistent run on each cell, on 8 other inequivalent k-points, at 400 eV, with a Gaussian smearing of 0.1 eV and the PBE PAW datasets Al, Zn and Ru. The runs have no spin, and no moments were tried. A periodic cell conducts perfectly by itself, so each one's conductivity, as a mean over directions, was summed with an added scattering rate η of 0.1 to 0.5 eV (a Lorentzian's half width), and fitted to 1/(ρ + aη) + cη. The result is the cells' mean ρ, and the extrapolation is our own. The atoms are at rest, so it leaves out phonons, as well as grain boundaries, surfaces, spin–orbit coupling and localisation beyond the cell.", "structures found by": "Three supercells of different shapes each had 106 Ru and 106 Al sites. In each, 25 random Ru atoms were replaced by Zn. Each cell was shaken and relaxed on the learned potential PET-MAD, and PBEsol then relaxed its atoms and its cell. The disorder is frozen in, and wasn't annealed. We didn't calculate whether the crystal would hold so much, or would hold it in this form, so a real film may instead have other defects, clusters or a second phase.", "our tests": "We compared about 680 of our results with about 3 defects for each 100 sites, in PBEsol, with the dilute limit by another method and program, which they needn't match exactly. In hosts with ample carriers, about 530 defects with no spin gave a median of 0.99 times that limit, with four fifths between 0.78 and 1.22 times, and all between 0.3 and 2.5. Another 70 weak scatterers, whose limit is under 5 µΩ·cm, gave 0.8 to 2.3 times, and 34 that were run with spin 0.2 to 1.9. In semimetals and other hosts with few carriers, 46 gave 0.1 to 3.3 times. That leaves out the cases that we call unresolved and ten whose guests lay in another place, and no larger amount was compared. The functionals share these errors, so their spread is no bound on them.", "lab check": "This method narrowly passed its lab check on crystals. r²SCAN (or PBEsol, for three with moments) was off by a factor of 1.32 on average, where our limit for passing is 1.35, against the measured residual resistivities of 21 crystals with 2 to 26% of vacancies or solutes. It gave 0.6 to 1.3 times the measured value, but 3.5 times for one nitride whose perfect crystal is unstable. It put in the right order all ten pairs that differ only in amount, and whose measured values differ by over 20%. None had interstitials or exchanged atoms, and none was of NiAl, TiN, Ru, Mo, Rh or Ir.", "results": {"r²SCAN": {"the residual resistivity, in µΩ·cm": 102, "the same from each cell alone, µΩ·cm": [98.8, 95.3, 111], "the same from η of 0.2 to 0.6 eV, µΩ·cm": 107, "the same for the perfect crystal, which should give zero, µΩ·cm": 0.2, "states at the Fermi level, per eV and atom": 0.27, "the perfect crystal's states there": 0.78}, "PBEsol": {"the residual resistivity, in µΩ·cm": 97.7, "the same from each cell alone, µΩ·cm": [92.6, 91.3, 109], "the same from η of 0.2 to 0.6 eV, µΩ·cm": 103, "the same for the perfect crystal, which should give zero, µΩ·cm": 0.2, "states at the Fermi level, per eV and atom": 0.3, "the perfect crystal's states there": 0.81}, "LDA": {"the residual resistivity, in µΩ·cm": 96.7, "the same from each cell alone, µΩ·cm": [91.4, 90.4, 108], "the same from η of 0.2 to 0.6 eV, µΩ·cm": 102, "the same for the perfect crystal, which should give zero, µΩ·cm": 0.2, "states at the Fermi level, per eV and atom": 0.3, "the perfect crystal's states there": 0.81}}, "the methods' range, as % of their mean": 5, "the resistivity over the number of defects for each 100 of all the sites, µΩ·cm": {"r²SCAN": 8.6, "PBEsol": 8.3, "LDA": 8.2}, "the relaxed cells, in PBEsol": {"density, g/cm³": 7.39, "the perfect crystal's density, g/cm³": 8.06, "swelling over the perfect crystal with as many sites, % by volume (unsure by 0.5 points or more)": 1.9, "the largest principal strain of any cell against the perfect crystal, at equal volumes, % (unsure by up to 2 points)": 0.7, "rms move of the atoms from their sites, Å": 0.12, "shortest and typical distance from an atom of the first element to the nearest of the second, Å": {"Zn–Zn": [2.82, 3.22], "Zn–Ru": [2.71, 2.83], "Zn–Al": [2.51, 2.59], "Ru–Ru": [2.92, 2.99], "Ru–Al": [2.44, 2.51], "Al–Al": [2.7, 2.84]}}, "the first cell": {"vectors, Å": [[0.001, -12.023, 5.978], [2.999, -6.005, -11.942], [14.989, 3.003, 2.984]], "atoms, Å": [["Al", 4.53, -10.59, -7.54], ["Al", 4.57, -16.56, -4.45], ["Al", 4.66, -13.49, -4.44], ["Al", 4.51, -13.39, -1.48], ["Al", 4.51, -10.52, -4.37], ["Al", 4.5, -10.51, -1.47], ["Al", 4.39, -10.49, 1.42], ["Al", 4.36, -10.51, 4.47], ["Al", 4.55, -7.51, -7.51], ["Al", 4.53, -7.58, -4.4], ["Al", 4.58, -7.61, -1.42], ["Al", 4.39, -7.58, 1.43], ["Al", 4.38, -7.53, 4.45], ["Al", 4.47, -4.51, -7.53], ["Al", 4.48, -4.49, -4.39], ["Al", 4.53, -4.58, -1.46], ["Al", 4.33, -4.53, 1.44], ["Al", 7.52, -10.54, -7.53], ["Al", 4.41, -13.46, 1.45], ["Al", 4.48, -1.39, -1.42], ["Al", 4.44, -1.43, 1.51], ["Al", 7.44, -16.56, -4.4], ["Al", 7.42, -13.51, -4.45], ["Al", 7.43, -13.49, -1.48], ["Al", 7.53, -10.54, -4.48], ["Al", 7.45, -10.47, -1.41], ["Al", 7.59, -10.48, 1.42], ["Al", 7.61, -10.5, 4.45], ["Al", 7.64, -7.54, -7.61], ["Al", 7.62, -7.56, -4.39], ["Al", 7.49, -7.53, -1.48], ["Al", 7.55, -7.59, 1.43], ["Al", 7.47, -7.63, 4.4], ["Al", 10.52, -13.56, -4.41], ["Al", 7.58, -4.52, -7.57], ["Al", 7.55, -4.53, -4.35], ["Al", 7.56, -4.56, -1.53], ["Al", 7.66, -4.5, 1.45], ["Al", 10.48, -10.38, -7.52], ["Al", 7.58, -13.51, 1.51], ["Al", 7.63, -1.48, -1.49], ["Al", 7.58, -1.44, 1.47], ["Al", 10.49, -7.51, -7.51], ["Al", 10.56, -4.52, -10.41], ["Al", 10.62, -13.52, -1.47], ["Al", 10.5, -10.4, -4.5], ["Al", 10.58, -10.46, -1.44], ["Al", 10.5, -10.51, 1.5], ["Al", 10.44, -10.41, 4.41], ["Al", 10.49, -7.53, -4.48], ["Al", 10.51, -7.54, -1.48], ["Al", 10.46, -7.52, 1.51], ["Al", 10.49, -7.61, 4.38], ["Al", 13.45, -13.61, -4.43], ["Al", 10.54, -4.58, -7.52], ["Al", 10.56, -4.6, -4.38], ["Al", 10.43, -4.61, -1.55], ["Al", 10.38, -4.65, 1.51], ["Al", 10.44, -4.53, 4.44], ["Al", 10.6, -1.44, -4.4], ["Al", 10.44, -1.46, -1.59], ["Al", 10.4, -1.43, 1.48], ["Al", 13.41, -7.41, -7.48], ["Al", 10.43, 1.59, 1.57], ["Al", 13.34, -13.53, -1.48], ["Al", 13.46, -10.47, -4.44], ["Al", 13.42, -10.45, -1.42], ["Al", 13.49, -10.51, 1.5], ["Al", 13.57, -10.42, 4.43], ["Al", 13.34, -7.5, -4.48], ["Al", 13.4, -7.6, -1.4], ["Al", 13.48, -7.51, 1.5], ["Al", 13.57, -7.61, 4.41], ["Al", 13.6, -7.6, 7.51], ["Al", 13.42, -4.55, -7.52], ["Al", 13.38, -4.56, -4.47], ["Al", 13.46, -4.61, -1.44], ["Al", 13.58, -4.64, 1.49], ["Al", 13.59, -4.57, 4.45], ["Al", 16.52, -10.57, -4.47], ["Al", 13.38, -1.4, -4.44], ["Al", 13.5, -1.37, -1.44], ["Al", 13.62, -1.42, 1.51], ["Al", 13.52, -1.46, 4.42], ["Al", 13.56, 1.61, 1.58], ["Al", 16.47, -4.5, -7.57], ["Al", 16.56, -13.56, -1.49], ["Al", 16.39, -10.46, -1.45], ["Al", 16.43, -10.49, 1.52], ["Al", 1.44, -13.45, 1.42], ["Al", 16.55, -7.45, -4.45], ["Al", 16.52, -7.53, -1.41], ["Al", 1.5, -10.53, -1.51], ["Al", 1.49, -10.53, 1.48], ["Al", 1.49, -10.51, 4.51], ["Al", 16.39, -4.51, -4.44], ["Al", 16.46, -4.58, -1.46], ["Al", 1.39, -7.61, -1.43], ["Al", 1.49, -7.55, 1.47], ["Al", 4.54, -13.58, -7.51], ["Al", 16.44, -1.45, -4.5], ["Al", 1.44, -4.42, -4.42], ["Al", 1.41, -4.51, -1.42], ["Al", 1.54, -4.59, 1.41], ["Al", 1.44, -1.38, -1.4], ["Al", 4.59, -7.44, -10.48], ["Zn", 3.02, -14.93, -3.0], ["Zn", 3.05, -12.04, -5.95], ["Zn", 3.04, -8.99, -9.01], ["Zn", 2.96, -6.01, -6.04], ["Zn", 2.97, -6.17, -2.85], ["Zn", 2.96, -2.86, -2.9], ["Zn", 6.01, -11.97, 2.97], ["Zn", 6.03, -9.09, -5.99], ["Zn", 5.96, -9.04, 5.99], ["Zn", 6.17, -6.02, -5.96], ["Zn", 6.0, -6.03, 2.89], ["Zn", 5.88, -2.94, -5.95], ["Zn", 6.02, -3.0, 0.01], ["Zn", 9.02, -12.0, -2.94], ["Zn", 9.16, -3.04, -5.94], ["Zn", 11.88, -12.03, -5.98], ["Zn", 12.1, -6.17, 5.87], ["Zn", 11.94, -3.12, -0.05], ["Zn", 11.99, -3.02, 2.91], ["Zn", 11.96, 0.2, 0.02], ["Zn", 14.95, -12.06, -2.9], ["Zn", 14.99, -8.88, -5.88], ["Zn", 14.92, -6.17, -2.96], ["Zn", 14.93, -3.01, -6.06], ["Zn", 14.87, -2.92, -2.86], ["Ru", 17.88, -8.99, -5.95], ["Ru", 3.02, -5.95, -11.83], ["Ru", 2.97, -14.92, -5.84], ["Ru", 3.01, -12.1, -3.05], ["Ru", 3.0, -12.07, -0.04], ["Ru", 3.01, -12.08, 2.98], ["Ru", 3.08, -8.91, -6.03], ["Ru", 3.0, -8.99, -3.03], ["Ru", 2.96, -9.04, -0.05], ["Ru", 2.97, -9.04, 2.98], ["Ru", 2.9, -6.05, -8.85], ["Ru", 2.97, -6.04, -0.11], ["Ru", 2.99, -6.02, 2.97], ["Ru", 3.04, -3.15, -5.94], ["Ru", 3.04, -3.0, -0.1], ["Ru", 3.04, 0.03, 0.01], ["Ru", 6.01, -15.0, -5.91], ["Ru", 5.97, -15.02, -2.86], ["Ru", 5.99, -11.95, -5.98], ["Ru", 6.05, -11.99, -2.96], ["Ru", 6.03, -12.06, 0.11], ["Ru", 5.96, -9.02, -8.95], ["Ru", 6.03, -9.01, -3.01], ["Ru", 5.99, -9.03, 0.07], ["Ru", 5.95, -9.09, 3.03], ["Ru", 5.96, -6.01, -8.83], ["Ru", 5.92, -5.98, -3.06], ["Ru", 6.0, -5.97, 0.08], ["Ru", 5.94, -2.93, -2.96], ["Ru", 5.99, -3.08, 2.79], ["Ru", 6.05, 0.1, -0.09], ["Ru", 8.98, -14.94, -2.96], ["Ru", 9.06, -12.1, -6.01], ["Ru", 9.02, -12.13, -0.09], ["Ru", 8.98, -12.01, 2.94], ["Ru", 8.96, -9.05, -6.04], ["Ru", 9.0, -9.12, -2.99], ["Ru", 9.02, -9.05, -0.04], ["Ru", 8.95, -9.01, 2.96], ["Ru", 8.95, -8.95, 5.98], ["Ru", 9.01, -5.99, -9.04], ["Ru", 8.92, -5.96, -5.99], ["Ru", 9.0, -6.06, -2.99], ["Ru", 8.97, -6.04, 0.0], ["Ru", 8.89, -6.04, 3.1], ["Ru", 9.01, -3.0, -3.05], ["Ru", 9.1, -2.99, -0.04], ["Ru", 9.07, -3.01, 2.95], ["Ru", 9.07, 0.06, -0.05], ["Ru", 11.96, -15.0, -2.95], ["Ru", 12.01, -11.99, -3.07], ["Ru", 12.0, -12.01, 0.0], ["Ru", 12.01, -11.98, 3.12], ["Ru", 12.08, -9.06, -6.02], ["Ru", 12.02, -9.03, -3.0], ["Ru", 11.98, -9.0, 0.07], ["Ru", 12.0, -9.01, 2.99], ["Ru", 11.98, -8.98, 6.01], ["Ru", 12.01, -6.01, -8.98], ["Ru", 11.97, -6.02, -5.97], ["Ru", 12.05, -6.04, -2.93], ["Ru", 11.97, -5.97, 0.06], ["Ru", 11.96, -5.94, 3.09], ["Ru", 12.0, -3.03, -5.91], ["Ru", 12.08, -3.01, -2.86], ["Ru", 12.01, -0.05, 2.92], ["Ru", 14.97, -14.95, -2.91], ["Ru", 15.0, -12.1, -0.08], ["Ru", 15.02, -12.07, 2.96], ["Ru", 15.06, -8.99, -3.08], ["Ru", 15.0, -9.03, -0.04], ["Ru", 15.0, -9.01, 2.94], ["Ru", 15.01, -9.03, 5.99], ["Ru", 15.02, -5.99, -5.94], ["Ru", 14.98, -6.03, -0.08], ["Ru", 14.97, -6.06, 3.01], ["Ru", 14.92, -6.02, 6.03], ["Ru", 14.97, -2.99, -0.05], ["Ru", 14.89, -3.01, 2.99], ["Ru", 15.03, 0.04, 0.02], ["Ru", 15.03, 0.03, 3.07]]}, "run_times": ["relaxations with the learned potential PET-MAD, and not DFT, 4 runs (212 atoms): 19 to 30 s each on 4 vCPUs (AMD EPYC, Intel Xeon).", "PBEsol relaxation, in VASP, 4 runs (212 atoms): 563 to 1,276 s each on 32 vCPUs (AMD EPYC, Intel Xeon).", "r²SCAN single point with optical matrix elements, in VASP, 6 runs (212 atoms): 1,900 to 3,559 s each on 32 vCPUs (AMD EPYC, Intel Xeon).", "PBEsol single point with optical matrix elements, in VASP, 6 runs (212 atoms): 965 to 2,095 s each on 32 vCPUs (AMD EPYC, Intel Xeon).", "LDA single point with optical matrix elements, in VASP, 6 runs (212 atoms): 1,644 to 2,370 s each on 32 vCPUs (AMD EPYC, Intel Xeon)."]}